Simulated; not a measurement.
{"formula": "NaC2N3", "space_group": "P2_1/c", "property": "electric field gradients and quadrupole couplings", "method": {"name": "r²SCAN", "program": "dft", "known_error": "In our tests on 74 crystals, 83 quadrupole couplings of various elements lay typically 10% from the measured ones, and within 25% four times in five, though small ones can be far off."}, "notes": ["The gradients are for atoms at rest. Vzz is the tensor's principal value of largest size. A coupling is the size of eQVzz/h, for the isotope's tabulated quadrupole moment Q (Stone, IAEA, INDC(NDS)-0833, 2021). A site's number counts its element's sites in the structure's order.", "The remaining notes are on the crystal's structure and ground state.", "The gap in r²SCAN is typically 20 to 30% too narrow, by our tests."], "caution": "Some of these results are doubtful; see the notes after them.", "values": {"sites": {"Na1": {"Vzz_1e21_V_per_m2": 0.81, "asymmetry": 0.92, "Vzz_axis": "towards a neighbouring N", "isotope": "23Na", "quadrupole_coupling_size_MHz": 2.03, "highest_NQR_line_MHz": 1.15}, "Na2": {"Vzz_1e21_V_per_m2": 0.9, "asymmetry": 0.21, "Vzz_axis": "at 70° to its shortest bond (to N)", "isotope": "23Na", "quadrupole_coupling_size_MHz": 2.27, "highest_NQR_line_MHz": 1.14}, "Na3": {"Vzz_1e21_V_per_m2": -0.24, "asymmetry": 0.77, "Vzz_axis": "at 23° to its shortest bond (to N)", "isotope": "23Na", "quadrupole_coupling_size_MHz": 0.605, "highest_NQR_line_MHz": 0.331}, "C1": {"Vzz_1e21_V_per_m2": -3.57, "asymmetry": 0.14}, "C2": {"Vzz_1e21_V_per_m2": 2.69, "asymmetry": 0.24}, "C3": {"Vzz_1e21_V_per_m2": -3.42, "asymmetry": 0.26}, "C4": {"Vzz_1e21_V_per_m2": 2.75, "asymmetry": 0.14}, "C5": {"Vzz_1e21_V_per_m2": -3.59, "asymmetry": 0.14}, "C6": {"Vzz_1e21_V_per_m2": 2.74, "asymmetry": 0.16}, "N1": {"Vzz_1e21_V_per_m2": 7.13, "asymmetry": 0.06, "isotope": "14N", "quadrupole_coupling_size_MHz": 3.53, "highest_NQR_line_MHz": 2.7}, "N2": {"Vzz_1e21_V_per_m2": -3.97, "asymmetry": 0.47, "isotope": "14N", "quadrupole_coupling_size_MHz": 1.96, "highest_NQR_line_MHz": 1.71}, "N3": {"Vzz_1e21_V_per_m2": -3.6, "asymmetry": 0.73, "isotope": "14N", "quadrupole_coupling_size_MHz": 1.78, "highest_NQR_line_MHz": 1.66}, "N4": {"Vzz_1e21_V_per_m2": -5.52, "asymmetry": 0.9, "isotope": "14N", "quadrupole_coupling_size_MHz": 2.73, "highest_NQR_line_MHz": 2.66}, "N5": {"Vzz_1e21_V_per_m2": -3.25, "asymmetry": 0.66, "isotope": "14N", "quadrupole_coupling_size_MHz": 1.6, "highest_NQR_line_MHz": 1.47}, "N6": {"Vzz_1e21_V_per_m2": -5.78, "asymmetry": 0.76, "isotope": "14N", "quadrupole_coupling_size_MHz": 2.85, "highest_NQR_line_MHz": 2.68}, "N7": {"Vzz_1e21_V_per_m2": 7.16, "asymmetry": 0.18, "isotope": "14N", "quadrupole_coupling_size_MHz": 3.54, "highest_NQR_line_MHz": 2.81}, "N8": {"Vzz_1e21_V_per_m2": 7.13, "asymmetry": 0.21, "isotope": "14N", "quadrupole_coupling_size_MHz": 3.53, "highest_NQR_line_MHz": 2.83}, "N9": {"Vzz_1e21_V_per_m2": -5.61, "asymmetry": 0.9, "isotope": "14N", "quadrupole_coupling_size_MHz": 2.77, "highest_NQR_line_MHz": 2.7}}}, "structure": {"cell": {"a": 3.532, "b": 23.23, "c": 11.024, "beta": 98.72}, "sites": [["Na", "4e", 0.117, 0.0106, 0.3535], ["Na", "4e", 0.2385, 0.6128, 0.5723], ["Na", "4e", 0.3382, 0.2439, 0.5094], ["C", "4e", 0.0761, 0.2077, 0.7682], ["C", "4e", 0.2088, 0.7053, 0.2729], ["C", "4e", 0.2989, 0.029, 0.1211], ["C", "4e", 0.3754, 0.6474, 0.1232], ["C", "4e", 0.4421, 0.0944, 0.5308], ["C", "4e", 0.47, 0.6176, 0.3225], ["N", "4e", 0.0585, 0.7454, 0.8133], ["N", "4e", 0.2005, 0.5171, 0.6459], ["N", "4e", 0.2135, 0.1725, 0.8378], ["N", "4e", 0.2279, 0.6983, 0.1526], ["N", "4e", 0.3238, 0.0519, 0.569], ["N", "4e", 0.3385, 0.6676, 0.3617], ["N", "4e", 0.4011, 0.0794, 0.0878], ["N", "4e", 0.4251, 0.6422, 0.0042], ["N", "4e", 0.4801, 0.6043, 0.2036]], "relaxed_in": "r²SCAN", "starting_structure": "a calculated one from the Materials Project"}, "ground_state": {"method": "r²SCAN", "program": "dft", "energy_above_hull_meV_per_atom": 37, "magnetic_order": "none"}, "notes_on_the_results": {"notes": ["Where the asymmetry is near 1, Vzz's sign and axis say little.", "The remaining notes are on the crystal's structure and ground state.", "Learned potentials relaxed some other structures of this formula and put them higher, and DFT didn't calculate them, so one may still be lower."]}, "run_times": {"this_property": ["r²SCAN single point with electric field gradients (72 atoms, 48 k-points): 18 s on 16 vCPUs (AMD EPYC)."]}}